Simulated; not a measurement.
{"material": "amorphous Hf₅₇Al₄₃ oxynitride with 21% N", "nominal_atomic_percent": {"Al": 16.44, "Hf": 21.79, "N": 12.97, "O": 48.79}, "how_its_cells_were_made": "The learned potential PET-MAD-S 1.6 cooled 6 melts of about 102 atoms (starting temperature 4000 to 4500 K) at 88 to 98 K/ps, with its pressure corrected to DFT's, to 45% of their starting temperature, and then to 300 K in a few ps. VASP, in r²SCAN+rVV10 without spin, then relaxed each glass's atoms and volume at 0 K. Springs kept the hot anions from pairing. So fast a quench leaves more disorder than a real glass has, and the composition may really crystallise or unmix.", "cell": "Number 2 of 6. One cell's values scatter about the glass's.", "atoms_in_the_cell": {"Al": 17, "Hf": 22, "N": 13, "O": 50}, "structure": {"method": "A learned potential's quench, last relaxed in r²SCAN+rVV10 by our DFT code.", "cubic_cell_side_angstrom": 10.691, "positions_angstrom": {"Al": [[7.61, 0.41, 10.01], [6.59, 0.46, 6.76], [6.94, 6.6, 4.5], [10.59, 6.65, 1.04], [9.67, 7.18, 4.07], [8.68, 3.12, 0.02], [1.8, 6.25, 3.03], [4.29, 6.56, 0.74], [8.05, 4.51, 2.71], [0.23, 0.73, 9.76], [5.51, 0.73, 2.81], [0.9, 3.53, 1.67], [9.01, 6.75, 9.8], [0.7, 1.05, 4.41], [5.7, 2.62, 8.57], [6.35, 5.01, 0.06], [2.56, 1.76, 8.08]], "Hf": [[9.96, 3.73, 4.65], [8.4, 8.42, 6.8], [3.49, 8.46, 3.8], [8.29, 0.97, 2.49], [3.18, 5.99, 8.67], [0.14, 9.53, 1.97], [5.18, 7.75, 6.37], [7.37, 8.68, 1.69], [0.73, 9.3, 6.89], [3.5, 0.44, 5.59], [2.81, 0.5, 1.62], [6.45, 3.07, 5.17], [0.41, 4.13, 9.06], [9.45, 1.54, 7.4], [4.71, 5.31, 3.37], [7.91, 4.99, 7.48], [6.41, 7.79, 9.54], [4.77, 10.43, 9.28], [2.48, 3.39, 4.75], [0.92, 6.29, 6.5], [3.97, 3.27, 0.32], [1.97, 8.74, 9.81]], "N": [[3.31, 10.11, 10.65], [7.18, 6.68, 6.37], [4.86, 4.86, 1.34], [0.8, 2.07, 8.6], [6.53, 9.61, 10.43], [10.2, 7.73, 5.8], [8.37, 8.05, 8.71], [6.69, 4.89, 3.84], [7.94, 1.61, 0.66], [6.82, 10.23, 2.73], [5.18, 7.23, 4.28], [1.77, 7.64, 7.88], [6.43, 0.93, 8.55]], "O": [[1.43, 10.46, 5.48], [10.45, 3.3, 0.33], [2.29, 2.51, 1.24], [3.78, 9.09, 5.72], [9.38, 5.45, 3.64], [9.61, 10.23, 6.83], [0.16, 7.52, 2.78], [0.86, 5.34, 1.79], [8.34, 3.92, 5.83], [2.74, 4.75, 3.31], [2.46, 1.49, 4.03], [6.25, 3.71, 7.29], [2.04, 9.59, 2.67], [3.29, 0.11, 7.7], [10.5, 5.88, 10.06], [5.07, 6.03, 9.7], [0.8, 10.03, 8.77], [7.86, 4.47, 0.97], [0.81, 0.31, 0.7], [4.96, 8.58, 8.39], [2.08, 7.13, 4.6], [0.96, 4.7, 5.22], [0.6, 8.21, 0.42], [5.91, 3.45, 10.07], [4.5, 3.74, 4.75], [4.21, 6.2, 7.0], [8.93, 3.34, 8.83], [9.98, 5.32, 7.5], [3.99, 2.15, 9.11], [2.8, 2.31, 6.44], [9.23, 0.6, 9.23], [7.53, 5.74, 9.46], [8.04, 7.72, 3.64], [10.58, 2.03, 5.69], [3.34, 7.01, 2.28], [0.68, 2.93, 3.35], [1.79, 4.85, 7.72], [6.51, 1.98, 3.51], [3.0, 7.13, 10.37], [8.97, 9.84, 1.37], [5.31, 1.27, 5.86], [5.98, 7.28, 0.91], [8.86, 7.15, 0.85], [10.22, 0.29, 3.35], [2.57, 4.39, 10.01], [6.68, 9.44, 6.42], [8.81, 2.97, 3.16], [7.85, 1.51, 6.18], [4.6, 1.5, 1.46], [4.17, 10.49, 3.52]]}}, "density": {"method": "The volume that VASP's r²SCAN+rVV10 gave after the learned potential's quench.", "known_error": "It was 4% from the measured density (root mean square) in 45 oxide glasses and dense films.", "g_per_cm3": 7.29}, "thermal_conductivity": {"method": "Calculated by the harmonic theory of Allen and Feldman, in r²SCAN+rVV10 without spin, by our plane-wave PAW DFT code. That relaxed the cell's atoms again at its volume, to 0.003 eV/Å, and found its force constants by perturbation theory, at 500 eV and Γ. They were interpolated to 4×4×4 wavevectors, with the long-ranged forces of the Born charges. A mode's diffusivity sums its couplings to the others by the heat flux, and we gave that sum's delta function a Gaussian's standard deviation of 1.3 meV, which is four spacings of the lower half of the modes. The modes have Bose–Einstein statistics, and the structure is frozen at every temperature. Anharmonicity, the long free paths of sound waves, any electrons' heat and a film's interfaces are left out.", "known_error": "It usually reads low, and it failed its check on films. For about 55 bulk oxide glasses at room temperature, it gave a median 0.8 of the measured value, and 0.65 to 1.1 for eight in ten. About a quarter of those were measured as diffusivities, which we multiplied by our own heat capacities. For 19 oxide and nitride films the median was 0.8 too, but that range was 0.5 to 1.6, and it predicted the changes between one laboratory's films no better than assuming none. In–Zn and In–Ga–Zn oxides read 0.45 to 0.75, and no oxide of Hf or Zr could be checked. Other temperatures are nearly unchecked, and the cold values can be much lower still, as Si₃N₄'s was at 100 K.", "at_300_k_w_per_m_k": 0.797, "along_x_y_and_z_at_300_k_w_per_m_k": [0.851, 0.825, 0.715], "by_temperature_w_per_m_k": {"100 K": 0.349, "150 K": 0.503, "200 K": 0.628, "250 K": 0.725, "300 K": 0.797, "400 K": 0.891, "500 K": 0.945, "600 K": 0.979}}, "dielectric_response": {"method": "Perturbation theory in r²SCAN+rVV10 by our DFT code, on a shifted 2×2×2 mesh, with the ions' part from the harmonic modes at Γ. One soft mode can dominate that part in a cell.", "known_error": "These weren't themselves checked against measurements. In 356 oxide cells both constants were a median 2% above those of a method in VASP, whose static constant erred by about 25% against measured oxides. That one was 1.6 to 1.8 times too high for five of nine films with much La or Zr, and only 0.4 to 0.6 of the four highest measured constants, those of Nb₂O₅, SrTa₂O₆, LaLuO₃ and a bismuth borate.", "electronic_dielectric_constant": 4.25, "static_dielectric_constant": 16.2, "mean_born_charges_e": {"Al": 2.91, "Hf": 4.73, "N": -2.76, "O": -2.35}}, "run_times": ["r²SCAN+rVV10 relaxation, perturbation theory with a field and Allen–Feldman sums in our DFT code (102 atoms): 613 s on 16 vCPUs (AMD EPYC)."]}